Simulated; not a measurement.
{"material": "HfN on InGaAs₂(001)", "family": "semiconductors under one contact", "design": {"semiconductor": "InGaAs2", "face": "(001)", "contact": "HfN"}, "name": "HfN on InGaAs₂(001)", "semiconductor": "InGaAs2", "semiconductor_face": "(001)", "contact": "HfN", "contact_structure": "rock salt", "contact_space_group": "Fm-3m", "spin": "none, so any magnetic order is left out", "terminating_element": null, "segregated_element": null, "method": "Periodic cells of alternating semiconductor and contact, each with two interfaces and its own orientation of the contact, which takes the strain. The learned potential PET-MAD chose each cell's endings and arrangement. Our DFT code then relaxed all but the semiconductor's middle in r²SCAN (PAW, 480 eV). A barrier joins r²SCAN's Fermi level to the bulk's HSE06 band edges through the electrostatic potential in that middle, with spin–orbit coupling in the valence edge. It and the interface energy are means of the cell's two interfaces. The interface energy is against the bulk semiconductor and the strained contact, whose strain energy is the learned potential's, at the chemical potentials given, which are in the middle of any range that is left free, and against the pure element for any added atoms. That with no reservoir has each cell at the potentials that favour it least, of those that the two crystals allow with the difference between the two mixed elements held as given. A relaxation has settled once its forces are under 0.12 eV/Å and the next step promises under 0.03 eV, or once they are under 0.35 eV/Å and two steps have gained under 0.03 eV.", "check_against_measurements": {"summary": "The calculated electron barriers were compared with 84 published values, for cleanly laid metals and a few silicides on 16 semiconductors, and their difference between two semiconductors under one contact was 0.42 eV off (root mean square), or 0.38 eV without two partly finished cases. Diamond, SiC, GaN and ZnO were then set aside, as their barriers had been 0.6 to 1.2 eV off in separate checks of changing the contact, and on the other eleven it was 0.30 eV off, against 0.58 eV for predicting none, with barriers that were 0.16 eV too low on average, and nearly 0.4 eV on ZnS, ZnTe and CdTe. The difference between two contacts on one III–V crystal was worse than predicting none, and so was that between two nitrides or other such compounds on Si or Ge. On Ge, counting a later comparison, six of the seven contacts that were calculated under 0.35 eV measure 0.49 to 0.60. The ordered alloys, InAs, GaSb, AlSb, AlP, BP, BAs, BeTe, CdSe, the polar faces of CdS, compound contacts on any of these but Si and Ge, hole barriers, interface energies and the effect of changing the face are unchecked.", "properties": {"electron barrier": {"bar": "missed, with an error in a change of 0.42 eV, against a bar of 0.40 and 1.50 for predicting no change, once two partly finished cases are counted", "least_change_taken_as_resolved": "0.45 eV"}}, "failed": {"a barrier's change between two contacts on one III–V crystal": "an error in a change of 0.22 eV, against a bar of 0.40 and 0.17 for predicting no change", "a barrier's change between two nitrides or other such compounds on Si or Ge": "an error in a change of 0.36 eV, against a bar of 0.40 and 0.26 for predicting no change"}}, "notes": ["arsenic's chemical potential is against its layers as r²SCAN relaxed them, which lie much further apart than in grey arsenic", "every interface is clean and at 0 K; the search lets the outer 3 to 4 Å of each crystal mix, which for a reactive metal can take up most or all of the contact, as that may be only 11 Å thick", "the search is short and can miss the lowest arrangement, and the barriers have no image lowering or band bending", "the k-mesh is shifted to leave out the zone's centre, so states at a band's very edge aren't sampled; a negative barrier means that the Fermi level lies in the band, and its size is rough", "VASP supplied the band edges' small steps from the k-mesh to the true extrema, and the spin–orbit shift", "the two mixed elements' chemical potentials differ as the energies of formation of InAs and GaAs do, or as nearly as the contact allows", "InGaAs₂ is an ordered crystal, which stands for the alloy with equal parts"], "caution": "Some of these results are doubtful; see the notes after them.", "electron_barrier_eV": -0.05, "hole_barrier_eV": 0.57, "hse06_band_gap_eV": 0.52, "interface_energy_J_per_m2": 1.29, "interface_energy_with_no_reservoir_J_per_m2": 1.99, "values_are": "means over the cells", "cells_without_a_result": 0, "barrier_standard_error_eV": 0.13, "barrier_standard_error_is": "from the difference between a cell's two interfaces", "chemical_potentials_against_the_elements_eV": {"In": -0.36, "Ga": -0.49, "As": -0.36, "Hf": -1.88, "N": -1.88}, "cells": [{"contact_face": "(111)", "contact_strains_percent": [6.0, 2.0], "area_angstrom2": 86.3, "formula": "As35Ga19Hf47In19N54", "electron_barrier_eV": 0.11, "hole_barrier_eV": 0.41, "interface_energy_J_per_m2": 1.18, "rough_electron_barriers_at_the_semiconductors_upper_and_lower_faces_from_the_field_in_its_middle_eV": [0.48, -0.27], "k_mesh": [6, 2, 1], "largest_force_eV_per_angstrom": 0.083, "relaxation_settled": true, "thickest_mixed_layer_angstrom": 0.0, "contact_atoms": 101, "contact_atoms_over_3.6_angstrom_from_the_semiconductors": 75, "structure_from_the_learned_potential": {"lattice_angstrom": [[4.154, 4.154, 0.0], [-12.462, 8.308, 0.0], [0.307, 1.782, 36.614]], "species": ["N", "N", "N", "N", "N", "N", "N", "N", "N", "Hf", "Hf", "Hf", "Hf", "Hf", "Hf", "Hf", "Hf", "Hf", "N", "N", "N", "N", "N", "N", "N", "N", "N", "Hf", "In", "In", "In", "In", "As", "As", "As", "As", "As", "Ga", "Ga", "Ga", "Ga", "Ga", "As", "As", "As", "As", "As", "In", "In", "In", "In", "In", "As", "As", "As", "As", "As", "Ga", "Ga", "Ga", "Ga", "Ga", "As", "As", "As", "As", "As", "In", "In", "In", "In", "In", "As", "As", "As", "As", "As", "Ga", "Ga", "Ga", "Ga", "Ga", "As", "As", "As", "As", "As", "In", "In", "In", "In", "In", "As", "As", "As", "As", "As", "Ga", "Ga", "Ga", "Ga", "Hf", "N", "N", "N", "N", "N", "N", "N", "N", "N", "Hf", "Hf", "Hf", "Hf", "Hf", "Hf", "Hf", "Hf", "Hf", "N", "N", "N", "N", "N", "N", "N", "N", "N", "Hf", "Hf", "Hf", "Hf", "Hf", "Hf", "Hf", "Hf", "Hf", "N", "N", "N", "N", "N", "N", "N", "N", "N", "Hf", "Hf", "Hf", "Hf", "Hf", "Hf", "Hf", "Hf", "Hf", "N", "N", "N", "N", "N", "N", "N", "N", "N", "Hf", "Hf", "Hf", "Hf", "Hf", "Hf", "Hf", "Hf", "Hf"], "cartesian_positions_angstrom": [[-5.594, 6.628, -14.493], [2.244, 2.891, -14.52], [-2.36, 7.553, -14.458], [-4.684, 9.875, -14.448], [-0.991, 1.979, -14.41], [-0.092, 5.21, -14.422], [-7.938, 8.879, -14.43], [-3.304, 4.299, -14.412], [-11.141, 7.982, -14.406], [0.653, 1.322, -13.055], [-7.104, 5.126, -13.082], [-8.379, 10.71, -13.205], [1.708, 4.758, -13.137], [-3.818, 6.124, -13.015], [-6.086, 8.403, -13.024], [-0.545, 7.11, -12.937], [-1.424, 3.813, -12.932], [-9.289, 7.545, -12.971], [-4.267, 7.969, -12.179], [-7.4, 7.031, -12.092], [-1.92, 5.732, -12.167], [-6.51, 10.311, -12.106], [-2.812, 2.421, -12.133], [-5.232, 4.834, -12.071], [0.527, 3.27, -12.072], [-9.858, 9.466, -12.036], [3.442, 4.088, -11.998], [2.188, 2.749, -10.823], [-6.134, 6.166, -10.347], [-2.102, 2.667, -9.946], [-2.01, 5.457, -9.987], [-6.336, 10.362, -9.989], [0.238, 2.062, -8.843], [-8.252, 6.217, -8.701], [-4.147, 6.259, -8.661], [-8.549, 10.446, -8.707], [-0.003, 6.193, -8.537], [-8.338, 8.347, -7.298], [-4.203, 4.154, -7.243], [-4.182, 8.316, -7.265], [0.05, 0.081, -7.331], [0.084, 4.051, -7.282], [-10.377, 8.301, -5.935], [-6.276, 4.159, -5.91], [-6.262, 8.318, -5.949], [2.146, 4.158, -5.924], [-2.058, 4.144, -5.949], [-6.231, 10.385, -4.323], [-2.077, 6.231, -4.323], [-6.231, 6.231, -4.323], [-10.385, 10.385, -4.323], [-2.077, 2.077, -4.323], [-8.308, 6.231, -2.726], [0.0, 6.231, -2.726], [-4.154, 6.231, -2.726], [-8.308, 10.385, -2.726], [0.0, 2.077, -2.726], [-8.308, 8.308, -1.363], [-4.154, 4.154, -1.363], [-4.154, 8.308, -1.363], [0.0, 0.0, -1.363], [0.0, 4.154, -1.363], [-10.385, 8.308, 0.0], [-6.231, 4.154, 0.0], [-6.231, 8.308, 0.0], [2.077, 4.154, 0.0], [-2.077, 4.154, 0.0], [-6.231, 10.385, 1.597], [-2.077, 6.231, 1.597], [-6.231, 6.231, 1.597], [-10.385, 10.385, 1.597], [-2.077, 2.077, 1.597], [-8.308, 6.231, 3.195], [0.0, 6.231, 3.195], [-4.154, 6.231, 3.195], [-8.308, 10.385, 3.195], [0.0, 2.077, 3.195], [-8.308, 8.308, 4.557], [-4.154, 4.154, 4.557], [-4.154, 8.308, 4.557], [0.0, 0.0, 4.557], [0.0, 4.154, 4.557], [-10.372, 8.257, 5.954], [-6.227, 4.184, 5.975], [-6.228, 8.317, 5.892], [2.06, 4.193, 5.865], [-2.074, 4.108, 5.917], [2.073, 2.129, 7.415], [-1.99, 6.179, 7.502], [-2.18, 2.035, 7.547], [-6.125, 10.297, 7.597], [-6.297, 6.333, 7.584], [-0.011, 2.046, 9.02], [-4.107, 6.258, 9.056], [-8.332, 10.428, 9.038], [-0.003, 6.104, 9.282], [-8.289, 6.292, 9.333], [-11.775, 8.308, 10.246], [-4.831, 4.234, 10.245], [-3.205, 8.219, 10.282], [-9.23, 8.544, 10.295], [-0.584, 3.83, 10.941], [-1.91, 2.569, 12.156], [1.002, 3.403, 12.178], [-12.295, 8.374, 12.201], [-9.011, 9.251, 12.218], [-4.397, 4.603, 12.225], [-3.5, 7.901, 12.238], [-1.105, 5.477, 12.268], [-6.706, 6.973, 12.308], [-5.788, 10.203, 12.325], [-9.487, 11.141, 13.035], [-4.884, 6.53, 13.072], [0.866, 5.352, 13.156], [-7.112, 8.845, 13.079], [-8.072, 5.652, 13.089], [-1.624, 7.423, 13.104], [-10.391, 7.874, 13.088], [-2.564, 4.281, 13.281], [-0.201, 1.89, 13.295], [2.506, 4.671, 14.522], [-3.94, 2.808, 14.561], [-7.699, 10.661, 14.546], [-10.859, 9.764, 14.549], [-3.027, 6.058, 14.576], [-6.26, 5.081, 14.57], [-5.35, 8.311, 14.591], [-8.598, 7.409, 14.592], [-0.728, 3.722, 14.668], [1.118, 3.301, 15.869], [-12.284, 8.337, 15.854], [-1.168, 5.571, 15.889], [-2.095, 2.366, 15.905], [-3.501, 7.873, 15.844], [-4.433, 4.644, 15.876], [-5.817, 10.182, 15.841], [-6.733, 6.951, 15.844], [-9.048, 9.274, 15.827], [-9.482, 11.118, 17.07], [-10.415, 7.887, 17.058], [0.665, 5.126, 17.102], [-0.236, 1.902, 17.092], [-1.648, 7.436, 17.086], [-2.564, 4.213, 17.104], [-8.11, 5.584, 17.058], [-4.877, 6.508, 17.071], [-7.187, 8.805, 17.054], [-0.716, 3.75, 18.392], [2.523, 4.672, 18.365], [-3.02, 6.06, 18.384], [-3.948, 2.826, 18.388], [-5.327, 8.366, 18.36], [-6.249, 5.133, 18.371], [-7.632, 10.67, 18.358], [-8.564, 7.439, 18.363], [-10.861, 9.745, 18.363], [1.148, 3.295, 19.644], [-12.244, 8.359, 19.632], [-1.166, 5.612, 19.676], [-2.098, 2.371, 19.658], [-3.461, 7.92, 19.662], [-4.392, 4.684, 19.674], [-5.775, 10.224, 19.644], [-6.693, 6.997, 19.649], [-9.001, 9.289, 19.642], [-2.533, 4.242, 20.897], [0.699, 5.128, 20.878], [-4.84, 6.551, 20.87], [-1.603, 7.463, 20.907], [-7.152, 8.857, 20.862], [-8.082, 5.618, 20.842], [-9.485, 11.14, 20.861], [-10.378, 7.934, 20.864], [-0.241, 1.901, 20.845]]}, "structure_relaxed_in_r2scan": {"lattice_angstrom": [[4.154, 4.154, 0.0], [-12.462, 8.308, 0.0], [0.253, 1.791, 36.576]], "species": ["N", "N", "N", "N", "N", "N", "N", "N", "N", "Hf", "Hf", "Hf", "Hf", "Hf", "Hf", "Hf", "Hf", "Hf", "N", "N", "N", "N", "N", "N", "N", "N", "N", "Hf", "In", "In", "In", "In", "As", "As", "As", "As", "As", "Ga", "Ga", "Ga", "Ga", "Ga", "As", "As", "As", "As", "As", "In", "In", "In", "In", "In", "As", "As", "As", "As", "As", "Ga", "Ga", "Ga", "Ga", "Ga", "As", "As", "As", "As", "As", "In", "In", "In", "In", "In", "As", "As", "As", "As", "As", "Ga", "Ga", "Ga", "Ga", "Ga", "As", "As", "As", "As", "As", "In", "In", "In", "In", "In", "As", "As", "As", "As", "As", "Ga", "Ga", "Ga", "Ga", "Hf", "N", "N", "N", "N", "N", "N", "N", "N", "N", "Hf", "Hf", "Hf", "Hf", "Hf", "Hf", "Hf", "Hf", "Hf", "N", "N", "N", "N", "N", "N", "N", "N", "N", "Hf", "Hf", "Hf", "Hf", "Hf", "Hf", "Hf", "Hf", "Hf", "N", "N", "N", "N", "N", "N", "N", "N", "N", "Hf", "Hf", "Hf", "Hf", "Hf", "Hf", "Hf", "Hf", "Hf", "N", "N", "N", "N", "N", "N", "N", "N", "N", "Hf", "Hf", "Hf", "Hf", "Hf", "Hf", "Hf", "Hf", "Hf"], "cartesian_positions_angstrom": [[-5.582, 6.606, -14.482], [2.26, 2.9, -14.482], [-2.361, 7.533, -14.436], [-4.658, 9.818, -14.442], [-0.981, 1.985, -14.386], [-0.104, 5.172, -14.385], [-7.924, 8.829, -14.402], [-3.348, 4.278, -14.389], [-11.113, 7.965, -14.384], [0.674, 1.311, -13.058], [-7.101, 5.118, -13.076], [-8.345, 10.719, -13.179], [1.742, 4.743, -13.107], [-3.795, 6.111, -12.993], [-6.075, 8.41, -13.005], [-0.518, 7.101, -12.897], [-1.365, 3.796, -12.926], [-9.284, 7.581, -12.975], [-4.256, 7.949, -12.164], [-7.381, 7.017, -12.084], [-1.908, 5.72, -12.129], [-6.488, 10.289, -12.09], [-2.799, 2.43, -12.102], [-5.22, 4.813, -12.048], [0.525, 3.27, -12.01], [-9.83, 9.435, -11.98], [3.461, 4.084, -11.955], [2.219, 2.741, -10.824], [-6.163, 6.133, -10.355], [-2.089, 2.647, -9.944], [-2.027, 5.419, -9.955], [-6.36, 10.4, -9.979], [0.228, 2.056, -8.82], [-8.265, 6.23, -8.692], [-4.168, 6.27, -8.67], [-8.562, 10.447, -8.672], [-0.01, 6.198, -8.533], [-8.345, 8.357, -7.296], [-4.217, 4.166, -7.252], [-4.194, 8.331, -7.276], [0.032, 0.075, -7.331], [0.063, 4.048, -7.285], [-10.393, 8.3, -5.929], [-6.285, 4.16, -5.913], [-6.266, 8.317, -5.946], [2.124, 4.159, -5.92], [-2.075, 4.149, -5.943], [-6.231, 10.385, -4.323], [-2.077, 6.231, -4.323], [-6.231, 6.231, -4.323], [-10.385, 10.385, -4.323], [-2.077, 2.077, -4.323], [-8.308, 6.231, -2.726], [0.0, 6.231, -2.726], [-4.154, 6.231, -2.726], [-8.308, 10.385, -2.726], [0.0, 2.077, -2.726], [-8.308, 8.308, -1.363], [-4.154, 4.154, -1.363], [-4.154, 8.308, -1.363], [0.0, 0.0, -1.363], [0.0, 4.154, -1.363], [-10.385, 8.308, 0.0], [-6.231, 4.154, 0.0], [-6.231, 8.308, 0.0], [2.077, 4.154, 0.0], [-2.077, 4.154, 0.0], [-6.231, 10.385, 1.597], [-2.077, 6.231, 1.597], [-6.231, 6.231, 1.597], [-10.385, 10.385, 1.597], [-2.077, 2.077, 1.597], [-8.308, 6.231, 3.195], [0.0, 6.231, 3.195], [-4.154, 6.231, 3.195], [-8.308, 10.385, 3.195], [0.0, 2.077, 3.195], [-8.308, 8.308, 4.557], [-4.154, 4.154, 4.557], [-4.154, 8.308, 4.557], [0.0, 0.0, 4.557], [0.0, 4.154, 4.557], [-10.372, 8.262, 5.947], [-6.226, 4.182, 5.966], [-6.229, 8.319, 5.885], [2.064, 4.194, 5.857], [-2.072, 4.105, 5.91], [2.092, 2.137, 7.415], [-1.969, 6.174, 7.5], [-2.165, 2.029, 7.553], [-6.126, 10.298, 7.589], [-6.28, 6.331, 7.572], [0.01, 2.054, 8.998], [-4.094, 6.251, 9.048], [-8.321, 10.435, 9.05], [0.011, 6.106, 9.271], [-8.277, 6.288, 9.31], [-11.792, 8.332, 10.238], [-4.821, 4.216, 10.214], [-3.195, 8.223, 10.246], [-9.24, 8.524, 10.261], [-0.571, 3.814, 10.936], [-1.901, 2.574, 12.127], [1.021, 3.395, 12.137], [-12.29, 8.376, 12.192], [-9.01, 9.262, 12.197], [-4.402, 4.626, 12.208], [-3.488, 7.921, 12.217], [-1.104, 5.488, 12.219], [-6.691, 6.995, 12.298], [-5.774, 10.216, 12.3], [-9.515, 11.152, 13.017], [-4.869, 6.536, 13.022], [0.858, 5.335, 13.184], [-7.114, 8.867, 13.04], [-8.063, 5.663, 13.055], [-1.606, 7.394, 13.064], [-10.398, 7.888, 13.035], [-2.564, 4.265, 13.241], [-0.217, 1.888, 13.287], [2.514, 4.662, 14.498], [-3.943, 2.845, 14.526], [-7.646, 10.679, 14.526], [-10.828, 9.787, 14.514], [-3.005, 6.102, 14.535], [-6.265, 5.114, 14.562], [-5.33, 8.337, 14.576], [-8.575, 7.432, 14.57], [-0.718, 3.744, 14.624], [1.158, 3.353, 15.799], [-12.276, 8.38, 15.795], [-1.129, 5.585, 15.83], [-2.081, 2.378, 15.856], [-3.465, 7.895, 15.792], [-4.379, 4.649, 15.823], [-5.805, 10.216, 15.812], [-6.706, 6.989, 15.812], [-9.055, 9.304, 15.781], [-9.49, 11.126, 17.062], [-10.406, 7.908, 17.05], [0.676, 5.145, 17.098], [-0.214, 1.935, 17.087], [-1.667, 7.436, 17.065], [-2.568, 4.228, 17.092], [-8.113, 5.589, 17.026], [-4.882, 6.51, 17.038], [-7.205, 8.817, 17.028], [-0.74, 3.77, 18.349], [2.516, 4.664, 18.351], [-3.045, 6.065, 18.381], [-3.961, 2.848, 18.356], [-5.333, 8.369, 18.331], [-6.267, 5.147, 18.344], [-7.613, 10.686, 18.309], [-8.555, 7.444, 18.334], [-10.864, 9.745, 18.336], [1.103, 3.29, 19.619], [-12.275, 8.358, 19.601], [-1.172, 5.612, 19.651], [-2.137, 2.353, 19.637], [-3.476, 7.916, 19.645], [-4.412, 4.677, 19.647], [-5.804, 10.229, 19.627], [-6.723, 7.004, 19.641], [-9.024, 9.306, 19.614], [-2.571, 4.217, 20.925], [0.65, 5.103, 20.906], [-4.897, 6.524, 20.864], [-1.636, 7.445, 20.907], [-7.225, 8.852, 20.87], [-8.151, 5.58, 20.826], [-9.543, 11.125, 20.905], [-10.463, 7.933, 20.909], [-0.261, 1.897, 20.873]]}}, {"contact_face": "(100)", "contact_strains_percent": [-3.2, -3.2], "area_angstrom2": 86.3, "formula": "As40Ga20Hf53In17N54", "electron_barrier_eV": -0.15, "hole_barrier_eV": 0.67, "interface_energy_J_per_m2": 0.97, "rough_electron_barriers_at_the_semiconductors_upper_and_lower_faces_from_the_field_in_its_middle_eV": [0.16, -0.46], "depth_of_the_deepest_atom_whose_bonding_differs_from_the_bulks_angstrom": 5.8, "k_mesh": [4, 4, 1], "largest_force_eV_per_angstrom": 0.081, "relaxation_settled": true, "thickest_mixed_layer_angstrom": 0.0, "contact_atoms": 107, "contact_atoms_over_3.6_angstrom_from_the_semiconductors": 74, "structure_from_the_learned_potential": {"lattice_angstrom": [[4.154, 8.308, 0.0], [-8.308, 4.154, 0.0], [-4.493, 0.546, 37.69]], "species": ["N", "N", "N", "N", "N", "N", "N", "N", "Hf", "N", "Hf", "Hf", "Hf", "Hf", "Hf", "Hf", "Hf", "Hf", "N", "Hf", "Hf", "Hf", "N", "N", "Hf", "N", "N", "N", "N", "N", "Hf", "Hf", "N", "Hf", "Hf", "Hf", "As", "As", "As", "As", "In", "In", "Ga", "Ga", "Ga", "Ga", "Ga", "As", "As", "As", "As", "As", "As", "In", "In", "In", "In", "In", "As", "As", "As", "As", "As", "Ga", "Ga", "Ga", "Ga", "Ga", "As", "As", "As", "As", "As", "In", "In", "In", "In", "In", "As", "As", "As", "As", "As", "Ga", "Ga", "Ga", "Ga", "Ga", "As", "As", "As", "As", "As", "In", "In", "In", "In", "In", "As", "As", "As", "As", "As", "Ga", "Ga", "Ga", "Ga", "Ga", "As", "As", "As", "As", "As", "Hf", "Hf", "Hf", "Hf", "Hf", "Hf", "Hf", "N", "N", "N", "N", "N", "N", "N", "Hf", "N", "N", "Hf", "Hf", "Hf", "Hf", "Hf", "N", "N", "Hf", "N", "N", "Hf", "Hf", "Hf", "N", "N", "N", "N", "N", "N", "N", "N", "N", "N", "N", "N", "N", "N", "Hf", "Hf", "Hf", "Hf", "Hf", "Hf", "Hf", "Hf", "Hf", "N", "N", "N", "N", "N", "N", "N", "N", "N", "Hf", "Hf", "Hf", "Hf", "Hf", "Hf", "Hf", "Hf", "Hf"], "cartesian_positions_angstrom": [[-5.85, 6.367, -13.929], [-1.693, 0.832, -13.857], [-4.472, 9.135, -13.835], [-0.314, 3.593, -13.882], [-3.103, 4.984, -13.832], [-1.708, 7.751, -13.849], [1.061, 6.355, -13.829], [-7.244, 3.592, -13.852], [0.401, 1.514, -14.047], [-4.473, 2.215, -13.858], [-1.022, 5.669, -13.998], [-3.806, 7.052, -13.982], [1.773, 4.277, -13.973], [-2.396, 9.836, -13.996], [3.135, 7.053, -13.992], [0.382, 8.443, -13.99], [-2.407, 2.911, -14.004], [-5.175, 4.3, -13.972], [0.443, 1.548, -11.929], [-4.473, 9.148, -11.552], [-0.288, 3.582, -11.697], [-1.701, 7.743, -11.694], [-3.817, 7.076, -11.75], [-1.033, 5.656, -11.752], [-7.268, 3.58, -11.52], [-5.185, 4.297, -11.708], [0.393, 8.448, -11.698], [-2.404, 2.899, -11.744], [3.108, 7.05, -11.751], [1.776, 4.244, -11.589], [-4.459, 2.2, -11.558], [1.022, 6.363, -11.562], [-2.365, 9.823, -11.757], [-3.092, 5.005, -11.51], [-1.662, 0.822, -11.63], [-5.849, 6.315, -11.171], [0.328, 1.055, -9.405], [-0.085, 6.495, -8.83], [-4.112, 5.964, -8.972], [0.045, 10.45, -8.773], [2.343, 6.169, -8.123], [-1.597, 2.932, -9.005], [-4.27, 4.164, -7.364], [-3.862, 7.963, -7.544], [0.169, -0.068, -7.295], [-0.226, 4.44, -7.312], [0.012, 8.462, -7.34], [-3.571, 10.025, -8.963], [-6.2, 4.145, -5.89], [2.083, 4.159, -6.161], [2.151, 8.301, -6.002], [-2.223, 4.192, -5.898], [-2.019, 8.282, -5.93], [-2.077, 10.385, -4.323], [-6.231, 6.231, -4.323], [2.077, 6.231, -4.323], [-2.077, 2.077, -4.323], [-2.077, 6.231, -4.323], [-4.154, 2.077, -2.726], [-4.154, 6.231, -2.726], [-4.154, 10.385, -2.726], [0.0, 2.077, -2.726], [0.0, 6.231, -2.726], [-4.154, 4.154, -1.363], [-4.154, 8.308, -1.363], [0.0, 0.0, -1.363], [0.0, 4.154, -1.363], [0.0, 8.308, -1.363], [-6.231, 4.154, 0.0], [2.077, 4.154, 0.0], [2.077, 8.308, 0.0], [-2.077, 4.154, 0.0], [-2.077, 8.308, 0.0], [-2.077, 10.385, 1.597], [-6.231, 6.231, 1.597], [2.077, 6.231, 1.597], [-2.077, 2.077, 1.597], [-2.077, 6.231, 1.597], [-4.154, 2.077, 3.195], [-4.154, 6.231, 3.195], [-4.154, 10.385, 3.195], [0.0, 2.077, 3.195], [0.0, 6.231, 3.195], [-4.154, 4.154, 4.557], [-4.154, 8.308, 4.557], [0.0, 0.0, 4.557], [0.0, 4.154, 4.557], [0.0, 8.308, 4.557], [-6.245, 4.128, 5.939], [2.078, 4.148, 5.899], [2.092, 8.32, 5.936], [-2.085, 4.132, 5.928], [-2.069, 8.32, 5.927], [2.213, 6.214, 7.488], [-6.369, 6.236, 7.488], [-2.079, 6.228, 7.497], [-2.041, 10.368, 7.57], [-2.118, 2.078, 7.562], [-4.253, 6.21, 8.996], [0.096, 6.238, 8.988], [-4.086, 10.348, 9.213], [-4.153, 2.067, 9.239], [-0.072, 2.094, 9.202], [-4.217, 8.184, 10.452], [-4.223, 4.239, 10.467], [0.053, 4.258, 10.435], [0.079, 8.201, 10.468], [-4.148, 12.456, 10.562], [-2.138, 4.944, 11.736], [-2.009, 7.495, 11.74], [-6.232, 4.298, 11.904], [2.098, 8.134, 11.902], [-6.267, 8.291, 12.054], [-5.606, 6.225, 13.97], [1.509, 6.21, 13.969], [-4.156, 8.936, 14.565], [2.658, 9.044, 14.367], [-2.6, 11.7, 14.369], [-2.801, 4.756, 14.434], [-1.294, 7.682, 14.436], [-4.809, 11.044, 14.593], [-0.592, 5.564, 14.583], [-3.505, 6.868, 14.587], [-1.933, 2.794, 14.609], [-7.596, 5.54, 14.596], [-2.155, 9.64, 14.617], [-4.844, 4.311, 14.653], [0.068, 3.496, 14.54], [0.746, 8.125, 14.655], [-6.197, 8.294, 14.785], [-4.826, 11.071, 16.833], [-2.013, 9.692, 16.816], [-4.816, 4.135, 16.795], [-3.452, 6.886, 16.845], [0.722, 8.298, 16.796], [2.791, 8.983, 16.712], [-2.728, 11.759, 16.714], [-2.078, 2.742, 16.811], [-1.36, 7.606, 16.715], [-2.732, 4.826, 16.719], [-7.576, 5.52, 16.832], [-0.642, 5.547, 16.84], [-6.201, 8.293, 16.924], [0.033, 3.453, 16.749], [-4.124, 8.98, 16.756], [1.426, 6.218, 16.879], [-5.517, 6.214, 16.88], [0.032, 10.372, 16.9], [-2.049, 2.753, 19.139], [-7.579, 5.523, 19.176], [-4.814, 4.137, 19.159], [0.727, 8.294, 19.158], [-4.816, 11.063, 19.177], [-2.038, 9.68, 19.166], [-0.657, 5.526, 19.18], [-6.198, 8.293, 19.226], [-3.43, 6.906, 19.187], [1.417, 6.221, 19.173], [-4.113, 8.988, 19.111], [-1.356, 7.6, 19.1], [0.025, 3.446, 19.112], [-5.506, 6.212, 19.172], [-2.734, 4.834, 19.102], [2.805, 8.988, 19.108], [-2.742, 11.755, 19.108], [0.032, 10.37, 19.16], [2.804, 8.988, 21.382], [-2.737, 11.755, 21.368], [0.035, 10.373, 21.378], [1.418, 6.218, 21.407], [-4.12, 8.988, 21.379], [-1.351, 7.601, 21.367], [0.032, 3.448, 21.382], [-5.504, 6.219, 21.405], [-2.735, 4.832, 21.387], [-6.198, 8.297, 21.502], [-3.426, 6.911, 21.488], [-0.665, 5.528, 21.48], [-7.586, 5.525, 21.47], [-4.814, 4.146, 21.47], [-2.039, 2.759, 21.42], [-4.812, 11.067, 21.474], [-2.048, 9.677, 21.465], [0.726, 8.292, 21.458]]}, "structure_relaxed_in_r2scan": {"lattice_angstrom": [[4.154, 8.308, 0.0], [-8.308, 4.154, 0.0], [-4.432, 0.594, 37.817]], "species": ["N", "N", "N", "N", "N", "N", "N", "N", "Hf", "N", "Hf", "Hf", "Hf", "Hf", "Hf", "Hf", "Hf", "Hf", "N", "Hf", "Hf", "Hf", "N", "N", "Hf", "N", "N", "N", "N", "N", "Hf", "Hf", "N", "Hf", "Hf", "Hf", "As", "As", "As", "As", "In", "In", "Ga", "Ga", "Ga", "Ga", "Ga", "As", "As", "As", "As", "As", "As", "In", "In", "In", "In", "In", "As", "As", "As", "As", "As", "Ga", "Ga", "Ga", "Ga", "Ga", "As", "As", "As", "As", "As", "In", "In", "In", "In", "In", "As", "As", "As", "As", "As", "Ga", "Ga", "Ga", "Ga", "Ga", "As", "As", "As", "As", "As", "In", "In", "In", "In", "In", "As", "As", "As", "As", "As", "Ga", "Ga", "Ga", "Ga", "Ga", "As", "As", "As", "As", "As", "Hf", "Hf", "Hf", "Hf", "Hf", "Hf", "Hf", "N", "N", "N", "N", "N", "N", "N", "Hf", "N", "N", "Hf", "Hf", "Hf", "Hf", "Hf", "N", "N", "Hf", "N", "N", "Hf", "Hf", "Hf", "N", "N", "N", "N", "N", "N", "N", "N", "N", "N", "N", "N", "N", "N", "Hf", "Hf", "Hf", "Hf", "Hf", "Hf", "Hf", "Hf", "Hf", "N", "N", "N", "N", "N", "N", "N", "N", "N", "Hf", "Hf", "Hf", "Hf", "Hf", "Hf", "Hf", "Hf", "Hf"], "cartesian_positions_angstrom": [[-5.924, 6.327, -13.924], [-1.774, 0.782, -13.859], [-4.549, 9.089, -13.831], [-0.389, 3.556, -13.924], [-3.172, 4.936, -13.873], [-1.778, 7.708, -13.846], [0.99, 6.311, -13.842], [-7.312, 3.547, -13.848], [0.331, 1.477, -14.094], [-4.552, 2.171, -13.882], [-1.112, 5.62, -14.056], [-3.875, 6.995, -14.02], [1.702, 4.219, -14.055], [-2.467, 9.793, -14.045], [3.071, 7.012, -14.042], [0.307, 8.406, -14.048], [-2.488, 2.873, -14.057], [-5.236, 4.269, -14.028], [0.355, 1.509, -11.977], [-4.545, 9.096, -11.64], [-0.384, 3.543, -11.751], [-1.77, 7.698, -11.745], [-3.87, 7.008, -11.768], [-1.118, 5.619, -11.82], [-7.344, 3.557, -11.573], [-5.231, 4.257, -11.701], [0.316, 8.402, -11.741], [-2.494, 2.856, -11.869], [3.044, 7.011, -11.773], [1.694, 4.213, -11.635], [-4.532, 2.165, -11.627], [0.96, 6.324, -11.637], [-2.447, 9.781, -11.775], [-3.125, 4.943, -11.344], [-1.734, 0.787, -11.649], [-5.95, 6.266, -11.214], [0.271, 1.066, -9.449], [-0.22, 6.386, -8.856], [-4.191, 6.029, -8.939], [0.069, 10.445, -8.823], [2.187, 6.079, -8.213], [-1.584, 3.13, -9.083], [-4.247, 4.157, -7.379], [-3.862, 8.014, -7.502], [0.164, -0.098, -7.343], [-0.089, 4.086, -7.216], [0.04, 8.414, -7.427], [-3.693, 10.085, -8.892], [-6.206, 4.139, -5.896], [2.193, 4.156, -6.04], [2.143, 8.298, -6.015], [-2.206, 4.195, -5.861], [-1.969, 8.284, -5.939], [-2.077, 10.385, -4.323], [-6.231, 6.231, -4.323], [2.077, 6.231, -4.323], [-2.077, 2.077, -4.323], [-2.077, 6.231, -4.323], [-4.154, 2.077, -2.726], [-4.154, 6.231, -2.726], [-4.154, 10.385, -2.726], [0.0, 2.077, -2.726], [0.0, 6.231, -2.726], [-4.154, 4.154, -1.363], [-4.154, 8.308, -1.363], [0.0, 0.0, -1.363], [0.0, 4.154, -1.363], [0.0, 8.308, -1.363], [-6.231, 4.154, 0.0], [2.077, 4.154, 0.0], [2.077, 8.308, 0.0], [-2.077, 4.154, 0.0], [-2.077, 8.308, 0.0], [-2.077, 10.385, 1.597], [-6.231, 6.231, 1.597], [2.077, 6.231, 1.597], [-2.077, 2.077, 1.597], [-2.077, 6.231, 1.597], [-4.154, 2.077, 3.195], [-4.154, 6.231, 3.195], [-4.154, 10.385, 3.195], [0.0, 2.077, 3.195], [0.0, 6.231, 3.195], [-4.154, 4.154, 4.557], [-4.154, 8.308, 4.557], [0.0, 0.0, 4.557], [0.0, 4.154, 4.557], [0.0, 8.308, 4.557], [-6.244, 4.141, 5.927], [2.078, 4.154, 5.89], [2.091, 8.318, 5.925], [-2.084, 4.137, 5.917], [-2.07, 8.326, 5.916], [2.217, 6.214, 7.494], [-6.365, 6.247, 7.493], [-2.075, 6.232, 7.493], [-2.029, 10.38, 7.561], [-2.12, 2.078, 7.557], [-4.241, 6.219, 8.978], [0.092, 6.243, 8.977], [-4.074, 10.355, 9.185], [-4.149, 2.076, 9.224], [-0.076, 2.101, 9.18], [-4.188, 8.193, 10.448], [-4.209, 4.254, 10.474], [0.037, 4.264, 10.439], [0.066, 8.205, 10.476], [-4.148, 12.461, 10.561], [-2.133, 4.961, 11.737], [-2.009, 7.497, 11.74], [-6.234, 4.281, 11.877], [2.096, 8.171, 11.879], [-6.24, 8.301, 11.938], [-5.634, 6.245, 13.865], [1.519, 6.201, 13.869], [-4.168, 8.939, 14.648], [2.63, 9.04, 14.391], [-2.59, 11.717, 14.393], [-2.828, 4.761, 14.463], [-1.282, 7.689, 14.465], [-4.852, 11.044, 14.573], [-0.581, 5.574, 14.568], [-3.53, 6.874, 14.574], [-1.945, 2.803, 14.622], [-7.566, 5.559, 14.576], [-2.162, 9.649, 14.621], [-4.879, 4.35, 14.632], [0.061, 3.51, 14.644], [0.768, 8.099, 14.637], [-6.207, 8.302, 14.752], [-4.854, 11.082, 16.809], [-1.996, 9.702, 16.797], [-4.826, 4.148, 16.789], [-3.473, 6.885, 16.824], [0.714, 8.302, 16.794], [2.805, 8.999, 16.717], [-2.761, 11.754, 16.716], [-2.114, 2.735, 16.798], [-1.38, 7.607, 16.715], [-2.73, 4.837, 16.72], [-7.566, 5.526, 16.812], [-0.637, 5.57, 16.818], [-6.205, 8.299, 16.922], [0.003, 3.455, 16.794], [-4.116, 9.001, 16.789], [1.412, 6.228, 16.913], [-5.52, 6.215, 16.91], [0.021, 10.382, 16.958], [-2.056, 2.768, 19.206], [-7.598, 5.525, 19.221], [-4.822, 4.142, 19.212], [0.714, 8.303, 19.22], [-4.819, 11.073, 19.236], [-2.058, 9.69, 19.228], [-0.676, 5.529, 19.248], [-6.211, 8.306, 19.294], [-3.431, 6.915, 19.251], [1.409, 6.219, 19.173], [-4.151, 8.981, 19.099], [-1.354, 7.607, 19.093], [0.045, 3.46, 19.104], [-5.522, 6.234, 19.169], [-2.756, 4.847, 19.104], [2.782, 8.988, 19.118], [-2.74, 11.773, 19.114], [0.02, 10.372, 19.192], [2.793, 8.996, 21.378], [-2.752, 11.763, 21.355], [0.026, 10.377, 21.376], [1.406, 6.227, 21.394], [-4.133, 8.992, 21.372], [-1.363, 7.608, 21.364], [0.017, 3.45, 21.373], [-5.514, 6.226, 21.39], [-2.748, 4.84, 21.372], [-6.211, 8.303, 21.627], [-3.431, 6.92, 21.598], [-0.676, 5.532, 21.607], [-7.601, 5.529, 21.555], [-4.829, 4.149, 21.575], [-2.045, 2.766, 21.532], [-4.82, 11.071, 21.585], [-2.063, 9.68, 21.566], [0.715, 8.298, 21.586]]}}, {"contact_face": "(111)", "contact_strains_percent": [2.1, -4.7], "area_angstrom2": 103.5, "formula": "As48Ga24Hf55In24N60", "electron_barrier_eV": 0.08, "hole_barrier_eV": 0.44, "interface_energy_J_per_m2": 1.42, "k_mesh": [4, 2, 1], "largest_force_eV_per_angstrom": 0.087, "relaxation_settled": true, "thickest_mixed_layer_angstrom": 0.0, "contact_atoms": 115, "contact_atoms_over_3.6_angstrom_from_the_semiconductors": 78, "structure_from_the_learned_potential": {"lattice_angstrom": [[4.154, 8.308, 0.0], [-8.308, 8.308, 0.0], [1.281, -1.861, 37.398]], "species": ["Hf", "Hf", "Hf", "Hf", "Hf", "Hf", "Hf", "Hf", "Hf", "Hf", "Hf", "Hf", "N", "N", "N", "N", "N", "N", "N", "N", "N", "N", "N", "N", "Hf", "Hf", "Hf", "Hf", "Hf", "Hf", "As", "As", "As", "As", "As", "As", "In", "In", "In", "In", "In", "In", "As", "As", "As", "As", "As", "As", "Ga", "Ga", "Ga", "Ga", "Ga", "Ga", "As", "As", "As", "As", "As", "As", "In", "In", "In", "In", "In", "In", "As", "As", "As", "As", "As", "As", "Ga", "Ga", "Ga", "Ga", "Ga", "Ga", "As", "As", "As", "As", "As", "As", "In", "In", "In", "In", "In", "In", "As", "As", "As", "As", "As", "As", "Ga", "Ga", "Ga", "Ga", "Ga", "Ga", "As", "As", "As", "As", "As", "As", "In", "In", "In", "In", "In", "In", "As", "As", "As", "As", "As", "As", "Ga", "Ga", "Ga", "Ga", "Ga", "Ga", "Hf", "N", "N", "N", "N", "N", "N", "N", "N", "N", "N", "N", "N", "Hf", "Hf", "Hf", "Hf", "Hf", "Hf", "Hf", "Hf", "Hf", "Hf", "Hf", "Hf", "N", "N", "N", "N", "N", "N", "N", "N", "N", "N", "N", "N", "Hf", "Hf", "Hf", "Hf", "Hf", "Hf", "Hf", "Hf", "Hf", "Hf", "Hf", "Hf", "N", "N", "N", "N", "N", "N", "N", "N", "N", "N", "N", "N", "Hf", "Hf", "Hf", "Hf", "Hf", "Hf", "Hf", "Hf", "Hf", "Hf", "Hf", "Hf", "N", "N", "N", "N", "N", "N", "N", "N", "N", "N", "N", "N"], "cartesian_positions_angstrom": [[-4.924, 13.126, -16.307], [-2.756, 4.799, -16.071], [1.808, 7.552, -16.118], [-1.096, 2.034, -16.057], [-3.487, 15.764, -16.098], [-1.374, 7.502, -16.034], [-1.818, 13.102, -16.019], [-6.277, 10.376, -16.014], [0.339, 4.781, -16.005], [-4.613, 7.548, -15.974], [0.03, 10.244, -15.936], [-3.138, 10.282, -15.806], [3.357, 8.492, -15.002], [-6.248, 8.538, -14.967], [-1.537, 11.267, -14.893], [-3.472, 13.971, -14.938], [0.239, 8.365, -14.884], [-3.007, 8.378, -14.833], [-4.735, 11.393, -14.868], [1.929, 5.782, -14.819], [-2.691, 3.005, -14.677], [-4.398, 5.684, -14.66], [0.426, 2.794, -14.664], [-1.22, 5.793, -14.527], [-7.727, 9.168, -13.6], [-0.28, 12.225, -13.527], [-1.099, 3.899, -13.522], [-4.653, 12.918, -13.53], [0.561, 6.896, -13.476], [-2.936, 6.872, -13.438], [2.508, 8.294, -12.066], [-5.684, 8.234, -12.014], [1.401, 4.273, -11.943], [-2.48, 12.482, -11.902], [-1.374, 8.161, -11.763], [-2.741, 4.328, -11.521], [-6.192, 10.31, -10.39], [-2.121, 14.621, -10.328], [2.082, 6.273, -10.258], [-2.054, 10.374, -10.341], [2.063, 10.219, -10.268], [-2.08, 6.398, -9.956], [0.038, 2.069, -8.729], [-4.144, 10.381, -8.723], [-0.009, 10.38, -8.672], [-4.15, 14.541, -8.667], [-4.262, 6.258, -8.593], [0.073, 6.236, -8.551], [0.034, 12.468, -7.285], [-4.228, 8.341, -7.274], [-4.108, 12.448, -7.324], [-0.033, 0.012, -7.32], [0.062, 4.116, -7.277], [-0.028, 8.331, -7.242], [-2.05, 12.453, -5.927], [-6.287, 8.32, -5.914], [2.134, 4.14, -5.925], [2.066, 8.32, -5.918], [-2.037, 4.146, -5.932], [-2.126, 8.316, -5.921], [-2.077, 10.385, -4.323], [-2.077, 14.54, -4.323], [-6.231, 10.385, -4.323], [2.077, 6.231, -4.323], [2.077, 10.385, -4.323], [-2.077, 6.231, -4.323], [0.0, 10.385, -2.726], [-4.154, 6.231, -2.726], [-4.154, 10.385, -2.726], [-4.154, 14.54, -2.726], [0.0, 2.077, -2.726], [0.0, 6.231, -2.726], [0.0, 12.462, -1.363], [-4.154, 8.308, -1.363], [-4.154, 12.462, -1.363], [0.0, 0.0, -1.363], [0.0, 4.154, -1.363], [0.0, 8.308, -1.363], [-2.077, 12.462, 0.0], [-6.231, 8.308, 0.0], [2.077, 4.154, 0.0], [2.077, 8.308, 0.0], [-2.077, 4.154, 0.0], [-2.077, 8.308, 0.0], [-2.077, 10.385, 1.597], [-2.077, 14.54, 1.597], [-6.231, 10.385, 1.597], [2.077, 6.231, 1.597], [2.077, 10.385, 1.597], [-2.077, 6.231, 1.597], [0.0, 10.385, 3.195], [-4.154, 6.231, 3.195], [-4.154, 10.385, 3.195], [-4.154, 14.54, 3.195], [0.0, 2.077, 3.195], [0.0, 6.231, 3.195], [0.0, 12.462, 4.557], [-4.154, 8.308, 4.557], [-4.154, 12.462, 4.557], [0.0, 0.0, 4.557], [0.0, 4.154, 4.557], [0.0, 8.308, 4.557], [-2.063, 12.419, 5.941], [-6.242, 8.382, 5.93], [2.085, 4.097, 5.944], [2.079, 8.323, 5.955], [-2.09, 4.113, 5.869], [-2.067, 8.29, 5.934], [-2.172, 14.576, 7.428], [-2.091, 6.151, 7.452], [2.146, 6.19, 7.479], [-2.094, 2.126, 7.552], [-2.042, 10.337, 7.585], [-6.117, 10.378, 7.67], [-4.198, 6.189, 9.014], [0.008, 6.246, 9.04], [-4.175, 14.691, 9.154], [-0.017, 2.331, 9.23], [-4.054, 10.331, 9.321], [0.057, 10.326, 9.368], [-3.422, 12.62, 10.222], [-0.947, 12.567, 10.27], [-6.561, 8.068, 10.278], [-3.268, 8.076, 10.315], [-0.793, 8.11, 10.361], [-0.145, 4.44, 10.665], [2.582, 9.332, 10.995], [1.236, 4.674, 12.15], [-1.643, 4.658, 12.172], [-3.843, 12.977, 12.165], [2.695, 7.621, 12.188], [-0.692, 12.957, 12.208], [-3.531, 7.508, 12.219], [-6.657, 7.478, 12.266], [1.156, 10.166, 12.274], [-0.374, 7.537, 12.276], [-0.163, 1.86, 12.293], [-5.261, 10.226, 12.337], [-2.09, 10.242, 12.346], [-5.454, 13.966, 13.037], [-3.287, 5.648, 13.112], [-6.813, 11.152, 13.2], [-0.526, 11.145, 13.221], [-3.686, 11.167, 13.211], [-2.285, 13.946, 13.203], [-5.087, 8.429, 13.252], [-1.973, 8.45, 13.282], [-0.236, 5.714, 13.323], [-8.172, 8.359, 13.4], [-1.608, 2.943, 13.413], [1.122, 8.404, 13.48], [-5.358, 12.129, 14.635], [-3.965, 14.816, 14.642], [-4.955, 6.525, 14.666], [-3.24, 3.81, 14.686], [1.296, 6.526, 14.685], [-1.874, 6.546, 14.688], [-2.198, 12.097, 14.682], [-6.72, 9.344, 14.72], [-0.479, 9.346, 14.739], [-0.11, 3.796, 14.732], [-3.602, 9.322, 14.726], [2.649, 9.33, 14.79], [-1.735, 4.74, 16.07], [-0.004, 1.951, 16.081], [-6.572, 7.47, 16.031], [-0.673, 13.027, 16.022], [1.044, 10.255, 16.102], [2.768, 7.471, 16.066], [-3.813, 13.038, 15.986], [-2.067, 10.255, 16.051], [-0.351, 7.485, 16.092], [1.384, 4.737, 16.03], [-5.197, 10.255, 16.033], [-3.455, 7.47, 16.046], [-0.197, 5.65, 17.372], [1.525, 2.904, 17.324], [-5.051, 8.426, 17.329], [-3.311, 5.654, 17.366], [-1.573, 2.899, 17.363], [0.147, 0.12, 17.331], [-2.267, 13.953, 17.316], [-0.532, 11.186, 17.351], [1.198, 8.419, 17.378], [2.922, 5.643, 17.335], [-3.659, 11.196, 17.306], [-1.926, 8.424, 17.369], [-3.154, 3.818, 18.686], [2.715, 9.376, 18.702], [-3.854, 14.918, 18.625], [-2.111, 12.12, 18.62], [-0.384, 9.352, 18.716], [1.331, 6.59, 18.687], [-5.259, 12.121, 18.628], [-3.51, 9.349, 18.666], [-1.781, 6.591, 18.712], [-0.056, 3.821, 18.699], [-6.651, 9.376, 18.656], [-4.893, 6.604, 18.656], [-1.671, 4.78, 20.038], [0.105, 1.995, 20.015], [-6.488, 7.556, 19.966], [-0.594, 13.053, 19.991], [1.134, 10.291, 20.058], [2.86, 7.533, 19.999], [-3.71, 13.099, 19.887], [-1.968, 10.246, 20.025], [-0.265, 7.529, 20.102], [1.504, 4.738, 20.009], [-5.171, 10.28, 19.963], [-3.362, 7.536, 20.092]]}, "structure_relaxed_in_r2scan": {"lattice_angstrom": [[4.154, 8.308, 0.0], [-8.308, 8.308, 0.0], [1.284, -1.899, 37.354]], "species": ["Hf", "Hf", "Hf", "Hf", "Hf", "Hf", "Hf", "Hf", "Hf", "Hf", "Hf", "Hf", "N", "N", "N", "N", "N", "N", "N", "N", "N", "N", "N", "N", "Hf", "Hf", "Hf", "Hf", "Hf", "Hf", "As", "As", "As", "As", "As", "As", "In", "In", "In", "In", "In", "In", "As", "As", "As", "As", "As", "As", "Ga", "Ga", "Ga", "Ga", "Ga", "Ga", "As", "As", "As", "As", "As", "As", "In", "In", "In", "In", "In", "In", "As", "As", "As", "As", "As", "As", "Ga", "Ga", "Ga", "Ga", "Ga", "Ga", "As", "As", "As", "As", "As", "As", "In", "In", "In", "In", "In", "In", "As", "As", "As", "As", "As", "As", "Ga", "Ga", "Ga", "Ga", "Ga", "Ga", "As", "As", "As", "As", "As", "As", "In", "In", "In", "In", "In", "In", "As", "As", "As", "As", "As", "As", "Ga", "Ga", "Ga", "Ga", "Ga", "Ga", "Hf", "N", "N", "N", "N", "N", "N", "N", "N", "N", "N", "N", "N", "Hf", "Hf", "Hf", "Hf", "Hf", "Hf", "Hf", "Hf", "Hf", "Hf", "Hf", "Hf", "N", "N", "N", "N", "N", "N", "N", "N", "N", "N", "N", "N", "Hf", "Hf", "Hf", "Hf", "Hf", "Hf", "Hf", "Hf", "Hf", "Hf", "Hf", "Hf", "N", "N", "N", "N", "N", "N", "N", "N", "N", "N", "N", "N", "Hf", "Hf", "Hf", "Hf", "Hf", "Hf", "Hf", "Hf", "Hf", "Hf", "Hf", "Hf", "N", "N", "N", "N", "N", "N", "N", "N", "N", "N", "N", "N"], "cartesian_positions_angstrom": [[-4.959, 13.154, -16.263], [-2.743, 4.828, -16.044], [1.793, 7.572, -16.121], [-1.116, 2.058, -16.063], [-3.516, 15.77, -16.074], [-1.396, 7.489, -16.006], [-1.824, 13.125, -16.002], [-6.297, 10.394, -16.002], [0.281, 4.798, -15.987], [-4.664, 7.554, -15.927], [0.017, 10.237, -15.918], [-3.142, 10.268, -15.78], [3.329, 8.518, -14.995], [-6.271, 8.558, -14.964], [-1.547, 11.27, -14.902], [-3.472, 13.975, -14.925], [0.223, 8.381, -14.896], [-3.014, 8.369, -14.845], [-4.742, 11.379, -14.864], [1.869, 5.807, -14.861], [-2.718, 3.034, -14.704], [-4.4, 5.685, -14.689], [0.414, 2.793, -14.677], [-1.231, 5.816, -14.512], [-7.761, 9.182, -13.588], [-0.274, 12.24, -13.533], [-1.113, 3.903, -13.526], [-4.553, 12.847, -13.485], [0.525, 6.886, -13.488], [-2.955, 6.848, -13.426], [2.493, 8.272, -12.025], [-5.689, 8.22, -12.016], [1.452, 4.278, -11.961], [-2.443, 12.441, -11.862], [-1.38, 8.16, -11.758], [-2.756, 4.325, -11.507], [-6.18, 10.302, -10.403], [-2.106, 14.617, -10.331], [2.084, 6.266, -10.248], [-2.071, 10.325, -10.318], [2.065, 10.228, -10.273], [-2.056, 6.384, -9.976], [0.048, 2.067, -8.731], [-4.156, 10.375, -8.697], [-0.01, 10.374, -8.659], [-4.137, 14.529, -8.66], [-4.244, 6.254, -8.591], [0.081, 6.224, -8.538], [0.046, 12.463, -7.286], [-4.225, 8.331, -7.268], [-4.096, 12.446, -7.312], [-0.03, 0.008, -7.324], [0.068, 4.104, -7.276], [-0.024, 8.324, -7.24], [-2.038, 12.455, -5.925], [-6.288, 8.318, -5.912], [2.14, 4.139, -5.922], [2.071, 8.319, -5.917], [-2.029, 4.146, -5.929], [-2.123, 8.315, -5.919], [-2.077, 10.385, -4.323], [-2.077, 14.54, -4.323], [-6.231, 10.385, -4.323], [2.077, 6.231, -4.323], [2.077, 10.385, -4.323], [-2.077, 6.231, -4.323], [0.0, 10.385, -2.726], [-4.154, 6.231, -2.726], [-4.154, 10.385, -2.726], [-4.154, 14.54, -2.726], [0.0, 2.077, -2.726], [0.0, 6.231, -2.726], [0.0, 12.462, -1.363], [-4.154, 8.308, -1.363], [-4.154, 12.462, -1.363], [0.0, 0.0, -1.363], [0.0, 4.154, -1.363], [0.0, 8.308, -1.363], [-2.077, 12.462, 0.0], [-6.231, 8.308, 0.0], [2.077, 4.154, 0.0], [2.077, 8.308, 0.0], [-2.077, 4.154, 0.0], [-2.077, 8.308, 0.0], [-2.077, 10.385, 1.597], [-2.077, 14.54, 1.597], [-6.231, 10.385, 1.597], [2.077, 6.231, 1.597], [2.077, 10.385, 1.597], [-2.077, 6.231, 1.597], [0.0, 10.385, 3.195], [-4.154, 6.231, 3.195], [-4.154, 10.385, 3.195], [-4.154, 14.54, 3.195], [0.0, 2.077, 3.195], [0.0, 6.231, 3.195], [0.0, 12.462, 4.557], [-4.154, 8.308, 4.557], [-4.154, 12.462, 4.557], [0.0, 0.0, 4.557], [0.0, 4.154, 4.557], [0.0, 8.308, 4.557], [-2.067, 12.447, 5.946], [-6.242, 8.392, 5.924], [2.084, 4.119, 5.935], [2.076, 8.334, 5.949], [-2.089, 4.127, 5.867], [-2.068, 8.295, 5.93], [-2.178, 14.604, 7.456], [-2.084, 6.158, 7.468], [2.139, 6.208, 7.49], [-2.084, 2.137, 7.546], [-2.039, 10.35, 7.574], [-6.134, 10.409, 7.65], [-4.191, 6.215, 9.035], [0.011, 6.251, 9.063], [-4.195, 14.727, 9.179], [-0.026, 2.345, 9.201], [-4.063, 10.358, 9.299], [0.057, 10.341, 9.342], [-3.421, 12.63, 10.208], [-0.925, 12.554, 10.254], [-6.551, 8.152, 10.283], [-3.25, 8.127, 10.302], [-0.785, 8.139, 10.363], [-0.138, 4.421, 10.665], [2.593, 9.307, 10.997], [1.25, 4.672, 12.155], [-1.649, 4.656, 12.175], [-3.833, 12.978, 12.176], [2.688, 7.616, 12.184], [-0.689, 12.956, 12.218], [-3.525, 7.503, 12.22], [-6.648, 7.475, 12.283], [1.164, 10.147, 12.263], [-0.372, 7.525, 12.274], [-0.154, 1.85, 12.272], [-5.256, 10.214, 12.34], [-2.08, 10.243, 12.332], [-5.441, 13.971, 13.039], [-3.267, 5.645, 13.078], [-6.809, 11.138, 13.198], [-0.511, 11.136, 13.219], [-3.677, 11.16, 13.199], [-2.277, 13.948, 13.196], [-5.077, 8.422, 13.252], [-1.957, 8.452, 13.258], [-0.221, 5.71, 13.307], [-8.175, 8.36, 13.426], [-1.596, 2.913, 13.406], [1.13, 8.393, 13.488], [-5.332, 12.112, 14.636], [-3.955, 14.804, 14.633], [-4.959, 6.53, 14.662], [-3.231, 3.802, 14.681], [1.292, 6.511, 14.677], [-1.864, 6.537, 14.668], [-2.203, 12.103, 14.681], [-6.701, 9.344, 14.71], [-0.486, 9.361, 14.709], [-0.092, 3.777, 14.72], [-3.586, 9.324, 14.705], [2.659, 9.341, 14.762], [-1.736, 4.736, 16.04], [-0.012, 1.947, 16.06], [-6.586, 7.479, 16.012], [-0.656, 13.017, 15.994], [1.066, 10.208, 16.084], [2.756, 7.475, 16.026], [-3.808, 13.053, 15.945], [-2.063, 10.237, 16.033], [-0.338, 7.5, 16.056], [1.391, 4.723, 15.998], [-5.215, 10.232, 16.012], [-3.443, 7.468, 16.025], [-0.203, 5.636, 17.367], [1.526, 2.894, 17.29], [-5.043, 8.41, 17.331], [-3.316, 5.644, 17.34], [-1.583, 2.91, 17.352], [0.155, 0.095, 17.33], [-2.263, 13.936, 17.273], [-0.53, 11.184, 17.328], [1.177, 8.404, 17.392], [2.929, 5.632, 17.306], [-3.662, 11.187, 17.272], [-1.923, 8.403, 17.364], [-3.168, 3.817, 18.65], [2.709, 9.35, 18.664], [-3.857, 14.866, 18.609], [-2.13, 12.126, 18.616], [-0.424, 9.353, 18.678], [1.342, 6.586, 18.644], [-5.242, 12.085, 18.611], [-3.506, 9.329, 18.633], [-1.797, 6.57, 18.682], [-0.033, 3.763, 18.654], [-6.631, 9.381, 18.621], [-4.91, 6.571, 18.623], [-1.679, 4.752, 19.975], [0.086, 1.957, 19.955], [-6.499, 7.533, 19.918], [-0.606, 13.038, 19.953], [1.119, 10.271, 19.993], [2.836, 7.512, 19.956], [-3.729, 13.081, 19.882], [-1.994, 10.22, 19.99], [-0.275, 7.506, 20.034], [1.477, 4.734, 19.942], [-5.168, 10.239, 19.937], [-3.376, 7.518, 20.039]]}}, {"contact_face": "(100)", "contact_strains_percent": [2.6, 2.6], "area_angstrom2": 86.3, "formula": "As41Ga20Hf49In18N47", "electron_barrier_eV": -0.26, "hole_barrier_eV": 0.78, "interface_energy_J_per_m2": 1.61, "rough_electron_barriers_at_the_semiconductors_upper_and_lower_faces_from_the_field_in_its_middle_eV": [-0.09, -0.43], "k_mesh": [4, 4, 1], "largest_force_eV_per_angstrom": 0.119, "relaxation_settled": true, "thickest_mixed_layer_angstrom": 1.7, "contact_atoms": 96, "contact_atoms_over_3.6_angstrom_from_the_semiconductors": 67, "structure_from_the_learned_potential": {"lattice_angstrom": [[4.154, 8.308, 0.0], [-8.308, 4.154, 0.0], [4.144, 0.073, 37.606]], "species": ["N", "N", "N", "N", "N", "N", "N", "N", "Hf", "Hf", "Hf", "Hf", "Hf", "Hf", "Hf", "Hf", "Hf", "Hf", "N", "Hf", "N", "Hf", "N", "N", "N", "N", "Hf", "Hf", "Hf", "Hf", "N", "As", "Hf", "In", "As", "As", "As", "As", "In", "In", "Ga", "Ga", "Ga", "Ga", "Ga", "As", "As", "As", "As", "As", "In", "In", "In", "In", "In", "As", "As", "As", "As", "As", "Ga", "Ga", "Ga", "Ga", "Ga", "As", "As", "As", "As", "As", "In", "In", "In", "In", "In", "As", "As", "As", "As", "As", "Ga", "Ga", "Ga", "Ga", "Ga", "As", "As", "As", "As", "As", "In", "In", "In", "In", "In", "As", "As", "As", "As", "As", "Ga", "Ga", "Ga", "Ga", "Ga", "As", "As", "As", "As", "As", "As", "Hf", "N", "Hf", "N", "Hf", "N", "Hf", "N", "Hf", "Hf", "Hf", "N", "N", "N", "Hf", "N", "Hf", "Hf", "Hf", "Hf", "Hf", "Hf", "N", "Hf", "N", "N", "N", "N", "N", "Hf", "N", "N", "N", "N", "N", "N", "N", "N", "N", "N", "Hf", "Hf", "Hf", "Hf", "Hf", "Hf", "Hf", "Hf", "N", "N", "N", "N", "N", "N", "N", "N", "Hf", "Hf", "Hf", "Hf", "Hf", "Hf", "Hf", "Hf"], "cartesian_positions_angstrom": [[-1.242, 4.284, -14.02], [0.845, 8.447, -13.979], [-0.179, 1.183, -13.941], [-2.286, 7.411, -13.98], [1.884, 5.328, -13.964], [-5.387, 6.352, -13.942], [-3.322, 10.534, -13.949], [-4.368, 3.24, -13.958], [-2.273, 2.212, -14.066], [-4.367, 8.445, -14.056], [-3.347, 5.308, -14.045], [2.939, 7.416, -14.016], [-1.259, 9.504, -14.024], [0.861, 3.233, -14.011], [-0.192, 6.363, -14.009], [-6.43, 4.287, -13.914], [0.962, 8.553, -11.865], [-1.367, 4.223, -11.891], [-3.331, 5.298, -11.894], [-2.404, 7.522, -11.863], [2.942, 7.466, -11.844], [1.99, 5.197, -11.823], [-1.307, 9.49, -11.842], [-2.261, 2.19, -11.803], [0.908, 3.23, -11.823], [-4.358, 8.439, -11.776], [-0.143, 1.254, -11.694], [-4.391, 3.155, -11.717], [-3.398, 10.547, -11.701], [-5.293, 6.319, -11.695], [-6.418, 4.279, -11.604], [-0.216, 6.383, -11.084], [-6.356, 4.208, -9.404], [-2.095, 3.123, -9.298], [0.088, 1.812, -8.74], [-4.03, 10.386, -8.863], [-0.366, 10.576, -8.837], [-4.548, 6.301, -8.867], [-1.778, 6.103, -8.63], [1.434, 6.263, -8.769], [-4.236, 4.248, -7.245], [-4.167, 8.331, -7.352], [-0.136, -0.12, -7.222], [0.237, 4.103, -7.472], [-0.042, 8.314, -7.558], [-6.311, 4.153, -5.905], [2.14, 4.149, -5.9], [1.953, 8.324, -5.932], [-2.018, 4.163, -6.028], [-2.053, 8.298, -6.009], [-2.077, 10.385, -4.323], [-6.231, 6.231, -4.323], [2.077, 6.231, -4.323], [-2.077, 2.077, -4.323], [-2.077, 6.231, -4.323], [-4.154, 2.077, -2.726], [-4.154, 6.231, -2.726], [-4.154, 10.385, -2.726], [0.0, 2.077, -2.726], [0.0, 6.231, -2.726], [-4.154, 4.154, -1.363], [-4.154, 8.308, -1.363], [0.0, 0.0, -1.363], [0.0, 4.154, -1.363], [0.0, 8.308, -1.363], [-6.231, 4.154, 0.0], [2.077, 4.154, 0.0], [2.077, 8.308, 0.0], [-2.077, 4.154, 0.0], [-2.077, 8.308, 0.0], [-2.077, 10.385, 1.597], [-6.231, 6.231, 1.597], [2.077, 6.231, 1.597], [-2.077, 2.077, 1.597], [-2.077, 6.231, 1.597], [-4.154, 2.077, 3.195], [-4.154, 6.231, 3.195], [-4.154, 10.385, 3.195], [0.0, 2.077, 3.195], [0.0, 6.231, 3.195], [-4.154, 4.154, 4.557], [-4.154, 8.308, 4.557], [0.0, 0.0, 4.557], [0.0, 4.154, 4.557], [0.0, 8.308, 4.557], [-6.247, 4.118, 5.925], [2.079, 4.189, 5.911], [2.081, 8.311, 5.94], [-2.076, 4.101, 5.93], [-2.066, 8.337, 5.93], [-6.341, 6.241, 7.434], [-2.016, 6.217, 7.448], [2.203, 6.243, 7.541], [-2.068, 10.385, 7.587], [-2.17, 2.046, 7.588], [-4.192, 6.153, 8.887], [0.078, 6.26, 9.06], [-0.051, 2.074, 9.126], [-4.089, 10.328, 9.264], [-4.212, 2.129, 9.302], [-4.142, 8.064, 10.367], [-0.036, 4.203, 10.407], [-4.217, 4.342, 10.538], [-0.033, 8.259, 10.512], [-8.187, 4.19, 10.563], [-6.272, 7.923, 11.744], [-2.074, 4.854, 11.8], [2.125, 8.46, 11.844], [-2.198, 7.41, 11.876], [-6.156, 4.449, 12.08], [2.347, 6.101, 12.546], [-6.386, 6.445, 14.304], [-3.371, 2.307, 14.586], [-5.423, 3.328, 14.536], [-0.197, 3.299, 14.598], [-2.275, 4.354, 14.565], [-2.303, 9.606, 14.625], [-1.324, 1.204, 14.578], [-4.302, 5.434, 14.626], [-3.26, 7.466, 14.589], [0.794, 5.381, 14.612], [-4.327, 10.574, 14.646], [-7.616, 4.325, 14.686], [-1.165, 6.409, 14.708], [-5.295, 8.4, 14.727], [-0.222, 8.532, 14.677], [1.794, 7.582, 14.833], [-0.189, 3.293, 16.835], [-4.376, 5.401, 16.841], [-7.475, 4.399, 16.853], [-3.344, 2.334, 16.864], [-5.394, 8.446, 16.867], [-2.292, 9.58, 16.884], [-5.425, 3.352, 16.754], [-1.245, 6.407, 16.898], [-1.272, 1.261, 16.776], [-2.273, 4.361, 16.788], [-6.438, 6.418, 16.711], [-3.286, 7.47, 16.785], [0.865, 5.38, 16.792], [1.862, 7.477, 16.928], [-4.387, 10.581, 16.821], [-0.226, 8.535, 16.798], [-7.483, 4.361, 19.123], [-2.288, 9.555, 19.136], [-3.325, 2.288, 19.127], [1.871, 7.477, 19.16], [-5.397, 8.517, 19.122], [-4.361, 5.398, 19.122], [-1.245, 6.437, 19.146], [-0.209, 3.32, 19.111], [0.823, 5.377, 19.095], [-6.441, 6.429, 19.092], [-3.323, 7.465, 19.092], [-2.29, 4.356, 19.095], [-1.246, 1.266, 19.091], [-4.353, 10.589, 19.118], [-5.402, 3.333, 19.08], [-0.222, 8.532, 19.092], [-4.365, 10.594, 21.367], [-3.323, 7.474, 21.327], [-0.209, 8.517, 21.311], [0.827, 5.4, 21.312], [-6.44, 6.437, 21.304], [-5.398, 3.327, 21.32], [-2.287, 4.362, 21.377], [-1.251, 1.248, 21.321], [-0.223, 3.32, 21.351], [-7.474, 4.363, 21.366], [-4.354, 5.399, 21.358], [-3.33, 2.298, 21.356], [1.864, 7.486, 21.372], [-5.403, 8.508, 21.355], [-2.285, 9.553, 21.368], [-1.255, 6.43, 21.361]]}, "structure_relaxed_in_r2scan": {"lattice_angstrom": [[4.154, 8.308, 0.0], [-8.308, 4.154, 0.0], [4.162, 0.099, 37.539]], "species": ["N", "N", "N", "N", "N", "N", "N", "N", "Hf", "Hf", "Hf", "Hf", "Hf", "Hf", "Hf", "Hf", "Hf", "Hf", "N", "Hf", "N", "Hf", "N", "N", "N", "N", "Hf", "Hf", "Hf", "Hf", "N", "As", "Hf", "In", "As", "As", "As", "As", "In", "In", "Ga", "Ga", "Ga", "Ga", "Ga", "As", "As", "As", "As", "As", "In", "In", "In", "In", "In", "As", "As", "As", "As", "As", "Ga", "Ga", "Ga", "Ga", "Ga", "As", "As", "As", "As", "As", "In", "In", "In", "In", "In", "As", "As", "As", "As", "As", "Ga", "Ga", "Ga", "Ga", "Ga", "As", "As", "As", "As", "As", "In", "In", "In", "In", "In", "As", "As", "As", "As", "As", "Ga", "Ga", "Ga", "Ga", "Ga", "As", "As", "As", "As", "As", "As", "Hf", "N", "Hf", "N", "Hf", "N", "Hf", "N", "Hf", "Hf", "Hf", "N", "N", "N", "Hf", "N", "Hf", "Hf", "Hf", "Hf", "Hf", "Hf", "N", "Hf", "N", "N", "N", "N", "N", "Hf", "N", "N", "N", "N", "N", "N", "N", "N", "N", "N", "Hf", "Hf", "Hf", "Hf", "Hf", "Hf", "Hf", "Hf", "N", "N", "N", "N", "N", "N", "N", "N", "Hf", "Hf", "Hf", "Hf", "Hf", "Hf", "Hf", "Hf"], "cartesian_positions_angstrom": [[-1.25, 4.261, -13.962], [0.842, 8.427, -13.919], [-0.178, 1.143, -13.927], [-2.286, 7.378, -13.918], [1.876, 5.308, -13.893], [-5.399, 6.301, -13.926], [-3.322, 10.531, -13.93], [-4.389, 3.228, -13.952], [-2.256, 2.192, -14.023], [-4.368, 8.427, -14.034], [-3.315, 5.325, -14.022], [2.912, 7.357, -13.985], [-1.283, 9.433, -14.007], [0.858, 3.25, -13.992], [-0.195, 6.325, -13.943], [-6.448, 4.26, -13.866], [0.947, 8.552, -11.809], [-1.397, 4.189, -11.826], [-3.345, 5.238, -11.858], [-2.412, 7.503, -11.808], [2.938, 7.46, -11.812], [2.001, 5.15, -11.768], [-1.315, 9.468, -11.815], [-2.269, 2.173, -11.795], [0.926, 3.189, -11.795], [-4.364, 8.403, -11.79], [-0.134, 1.202, -11.665], [-4.42, 3.158, -11.692], [-3.366, 10.547, -11.667], [-5.318, 6.253, -11.652], [-6.44, 4.256, -11.612], [-0.211, 6.351, -11.042], [-6.362, 4.19, -9.385], [-2.128, 3.154, -9.162], [0.057, 1.775, -8.794], [-4.004, 10.381, -8.866], [-0.379, 10.547, -8.863], [-4.564, 6.272, -8.884], [-1.776, 6.101, -8.576], [1.471, 6.381, -8.729], [-4.265, 4.235, -7.224], [-4.141, 8.31, -7.373], [-0.165, -0.12, -7.23], [0.329, 4.103, -7.575], [-0.059, 8.331, -7.556], [-6.351, 4.154, -5.91], [2.17, 4.147, -5.901], [1.946, 8.32, -5.913], [-2.042, 4.16, -6.034], [-2.06, 8.306, -5.985], [-2.077, 10.385, -4.323], [-6.231, 6.231, -4.323], [2.077, 6.231, -4.323], [-2.077, 2.077, -4.323], [-2.077, 6.231, -4.323], [-4.154, 2.077, -2.726], [-4.154, 6.231, -2.726], [-4.154, 10.385, -2.726], [0.0, 2.077, -2.726], [0.0, 6.231, -2.726], [-4.154, 4.154, -1.363], [-4.154, 8.308, -1.363], [0.0, 0.0, -1.363], [0.0, 4.154, -1.363], [0.0, 8.308, -1.363], [-6.231, 4.154, 0.0], [2.077, 4.154, 0.0], [2.077, 8.308, 0.0], [-2.077, 4.154, 0.0], [-2.077, 8.308, 0.0], [-2.077, 10.385, 1.597], [-6.231, 6.231, 1.597], [2.077, 6.231, 1.597], [-2.077, 2.077, 1.597], [-2.077, 6.231, 1.597], [-4.154, 2.077, 3.195], [-4.154, 6.231, 3.195], [-4.154, 10.385, 3.195], [0.0, 2.077, 3.195], [0.0, 6.231, 3.195], [-4.154, 4.154, 4.557], [-4.154, 8.308, 4.557], [0.0, 0.0, 4.557], [0.0, 4.154, 4.557], [0.0, 8.308, 4.557], [-6.25, 4.126, 5.916], [2.078, 4.192, 5.905], [2.081, 8.313, 5.931], [-2.076, 4.096, 5.919], [-2.068, 8.343, 5.919], [-6.352, 6.247, 7.441], [-2.033, 6.217, 7.434], [2.207, 6.246, 7.545], [-2.066, 10.393, 7.584], [-2.164, 2.042, 7.591], [-4.198, 6.139, 8.871], [0.059, 6.267, 9.024], [-0.055, 2.088, 9.131], [-4.088, 10.334, 9.253], [-4.207, 2.129, 9.284], [-4.147, 8.057, 10.355], [-0.048, 4.238, 10.412], [-4.227, 4.341, 10.548], [-0.062, 8.246, 10.5], [-8.179, 4.194, 10.579], [-6.273, 7.993, 11.71], [-2.087, 4.91, 11.798], [2.088, 8.43, 11.806], [-2.197, 7.441, 11.856], [-6.161, 4.438, 12.066], [2.354, 6.117, 12.525], [-6.383, 6.468, 14.347], [-3.361, 2.3, 14.612], [-5.411, 3.329, 14.537], [-0.18, 3.306, 14.623], [-2.278, 4.367, 14.577], [-2.29, 9.591, 14.646], [-1.302, 1.2, 14.589], [-4.319, 5.443, 14.644], [-3.258, 7.478, 14.589], [0.799, 5.417, 14.61], [-4.322, 10.571, 14.649], [-7.606, 4.344, 14.707], [-1.159, 6.437, 14.719], [-5.286, 8.42, 14.741], [-0.211, 8.539, 14.696], [1.806, 7.59, 14.836], [-0.174, 3.309, 16.87], [-4.377, 5.402, 16.865], [-7.45, 4.42, 16.869], [-3.315, 2.37, 16.884], [-5.416, 8.446, 16.879], [-2.306, 9.605, 16.898], [-5.414, 3.345, 16.74], [-1.241, 6.361, 16.907], [-1.264, 1.258, 16.775], [-2.273, 4.364, 16.765], [-6.435, 6.429, 16.696], [-3.28, 7.482, 16.778], [0.866, 5.395, 16.777], [1.905, 7.442, 16.913], [-4.371, 10.582, 16.812], [-0.212, 8.526, 16.805], [-7.475, 4.359, 19.119], [-2.281, 9.551, 19.136], [-3.314, 2.282, 19.127], [1.879, 7.483, 19.131], [-5.383, 8.534, 19.119], [-4.355, 5.398, 19.13], [-1.247, 6.448, 19.134], [-0.203, 3.318, 19.123], [0.834, 5.404, 19.098], [-6.418, 6.418, 19.075], [-3.292, 7.495, 19.093], [-2.301, 4.358, 19.03], [-1.249, 1.248, 19.098], [-4.31, 10.584, 19.081], [-5.412, 3.305, 19.079], [-0.237, 8.557, 19.08], [-4.36, 10.589, 21.326], [-3.318, 7.455, 21.308], [-0.202, 8.513, 21.271], [0.826, 5.391, 21.311], [-6.434, 6.436, 21.291], [-5.379, 3.339, 21.312], [-2.281, 4.363, 21.349], [-1.242, 1.265, 21.307], [-0.181, 3.298, 21.308], [-7.474, 4.422, 21.349], [-4.365, 5.439, 21.324], [-3.297, 2.272, 21.331], [1.864, 7.5, 21.358], [-5.426, 8.474, 21.341], [-2.271, 9.517, 21.363], [-1.228, 6.435, 21.324]]}}], "notes_on_the_results": {"notes": ["at electron barriers under 0.17 eV the Fermi level is inside r²SCAN's own conduction band, whose electrons may hold the barrier up", "at hole barriers under 0.05 eV the Fermi level is inside r²SCAN's own valence band, whose holes may hold the barrier up", "in 1 of its 4 cells the two crystals have mixed, so the interface isn't abrupt: the barrier there is that of the mixed layer found, and not of the contact's own crystal and face, and the interface energy includes the heat of that reaction, as far as this thin cell and short search let it go", "the search could add or remove atoms at the chemical potentials given, as if from a reservoir, and the interface energy includes what that gained; had the two crystals been their only source, with pure elements left over or the alloy's proportions shifted, the same cells would give 1.99 J/m², or less if those elements reacted in turn", "along (001) this ordered alloy is a stack of pure planes, and the search tried only three of each face's four endings, so which parent compound's layer meets the contact, and a surplus of up to a plane, may come from that limit or from only a slight preference", "the calculated gap is 0.2 to 0.4 eV narrower than the measured one"]}, "run_times": ["structure search with the learned potential PET-MAD, 6 runs (100 to 211 atoms): 595 to 1,179 s each on 16 vCPUs (AMD EPYC, Intel Xeon).", "r²SCAN relaxation in our DFT code, 3 runs (174 to 184 atoms): 548 to 912 s each on 16 vCPUs (AMD EPYC, Intel Xeon).", "r²SCAN single point in our DFT code (174 atoms): 3,300 s on 16 vCPUs (AMD EPYC).", "r²SCAN single point in our DFT code, 3 runs (175 to 211 atoms): 183 to 297 s each on 60 vCPUs (AMD EPYC, Intel Xeon).", "r²SCAN relaxation in our DFT code (211 atoms): 276 s on 60 vCPUs (Intel Xeon)."]}